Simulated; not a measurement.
{"formula": "Mg2Ga2Te2S3", "space_group": "P-3m1", "property": "electronic permittivity and Born charges", "method": {"name": "HSE06 perturbation theory, with the ions held, on the structure from r²SCAN+rVV10", "program": "dft", "known_error": "In our tests of HSE06 on 19 crystals without moments, the electronic permittivity was typically 2% from the measured one, and at worst 35% too low."}, "notes": ["Those differ slightly, which adds to the error of any difference between the runs, and can by itself fail a check.", "The indices and the reflectance, at normal incidence, hold well below the gap and above the vibrations, and the polarisability is by Clausius and Mossotti's relation. A single permittivity is a mean over directions, and the single index and the reflectance follow from the mean electronic permittivity. The principal indices are listed lowest first, and the birefringence is their spread.", "Tensors have x along a and y in the plane of a and b, and a Born tensor is that of the atom at its site's listed position, with a row for each direction of the field. An element's sites are numbered in the structure's order.", "The structure's stability wasn't tested in HSE06.", "The values leave out spin–orbit coupling.", "The remaining notes are on the crystal's structure and ground state.", "The gap in r²SCAN+rVV10 is typically 20 to 30% too narrow, by our tests.", "With spin–orbit coupling a gap in r²SCAN+rVV10 is usually too narrow, so it needn't be nearer the real one than the gap without."], "caution": "Some of these results are doubtful; see the notes after them.", "values": {"electronic_permittivity": 6.28, "refractive_index": 2.51, "principal_refractive_indices": [2.381, 2.567, 2.567], "birefringence": 0.186, "reflectance_below_the_gap": 0.185, "electronic_polarisability_Å3_per_formula_unit": 32.8, "electronic_permittivity_tensor": [[6.59, 0, 0], [0, 6.59, 0], [0, 0, 5.67]], "born_charges_e": [{"site": "Mg", "mean": 2.43, "tensor": [[2.46, 0, 0], [0, 2.46, 0], [0, 0, 2.37]]}, {"site": "Ga", "mean": 2.4, "tensor": [[2.65, 0, 0], [0, 2.65, 0], [0, 0, 1.91]]}, {"site": "Te", "mean": -1.64, "tensor": [[-2.15, 0, 0], [0, -2.15, 0], [0, 0, -0.61]]}, {"site": "S1", "mean": -2.61, "tensor": [[-2.66, 0, 0], [0, -2.66, 0], [0, 0, -2.5]]}, {"site": "S2", "mean": -1.89, "tensor": [[-1.63, 0, 0], [0, -1.63, 0], [0, 0, -2.41]]}]}, "structure": {"cell": {"a": 3.939, "c": 16.008}, "sites": [["Mg", "2d", "1/3", "2/3", 0.0922], ["Ga", "2d", "1/3", "2/3", 0.6932], ["Te", "2d", "1/3", "2/3", 0.3878], ["S", "1a", 0, 0, 0], ["S", "2d", "1/3", "2/3", 0.83]], "relaxed_in": "r²SCAN+rVV10", "starting_structure": "a calculated one, made by putting other elements into a structure from the Materials Project or the Crystallography Open Database and relaxing it with the learned potential PET-OMat"}, "ground_state": {"method": "r²SCAN+rVV10", "program": "dft", "energy_above_hull_meV_per_atom": 22, "magnetic_order": "none"}, "notes_on_the_results": {"notes": ["The field's k-mesh was a little too coarse. So HSE06's response is corrected by two thirds of the change that r²SCAN shows from that mesh to a converged one, since HSE06's electronic permittivity changed by about that share in our tests. Uncorrected, the mean electronic permittivity is 6.10."]}, "run_times": {"this_property": ["HSE06 single point (9 atoms, 36 k-points): 8 s on 16 vCPUs (AMD EPYC).", "HSE06 DFPT permittivity and Born charges with their ground state (9 atoms, 36 k-points): 4.5 min on 16 vCPUs (Intel Xeon).", "r²SCAN DFPT permittivity and Born charges with their ground state (9 atoms, 36 k-points): 2.8 min on 4 vCPUs (Intel Xeon).", "r²SCAN DFPT permittivity and Born charges with their ground state (9 atoms, 98 k-points, 363-point k-mesh for the density and further k-points of its own for the field's response): 2.1 min on 4 vCPUs (AMD EPYC).", "Together these used 94 vCPU-minutes."]}}